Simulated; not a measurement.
{"step": "Si3H8* + Cl* → SiH3SiH2SiH2* + HCl*", "face": "C49-TiSi₂(021)", "about": "Part of a network of reactions for the thermal atomic layer deposition of TiSi2 on itself. The slab was cut from the crystal at rev-vdW-DF2's lattice (a = 3.537, b = 13.585, c = 3.572 Å), and is 8.6 Å thick, with its lowest 56% of atoms held and Si outermost. In rev-vdW-DF2 it had the lowest surface energy, by only 0.1%, of 34 endings of 9 low-index faces that aren't polar, each in its smallest cell, at chemical potentials midway between those of the film's equilibria with its two neighbouring solids. In rev-vdW-DF2's tests of this slab with Cl, CO and an adatom, a finer k-mesh than the energies' moved an energy of adsorption by up to 0.010 eV (0.7%), a wider cell (where the site was the same) by 0.01 eV (0.8%), and more held layers by 0.04 eV (3.3%), where the percentages are of those energies' mean size. By rev-vdW-DF2's static energies this ending would take up more Si even at the film's Si-poor limit, so a lone fragment here binds to a face that would probably be partly covered. The solid TiSi2 of a cycle's reactions is the usual form, against which this one's static energy is -0.015 eV an atom in rev-vdW-DF2. The film is taken to be this form of the crystal, though it may grow in another, or be amorphous.", "method": "Plane-wave PAW DFT in our DFT code. rev-vdW-DF2 made the structures and vibrations, from starts that learned potentials proposed, and r²SCAN+rVV10, optB88-vdW and RPBE are single points on those structures. optB88-vdW is close kin to rev-vdW-DF2, so their agreement shows little, and RPBE has no dispersion, so it binds large fragments too weakly. A star marks what is adsorbed. Each fragment is alone in its cell on a clean face, where a film that grows is crowded and rough. Energies are electronic, with no zero-point energy unless they say so. The slab is Ti30Si60, with its lowest 50 atoms held, in a cell of 1.36 nm² by 27.5 Å, with a dipole correction. Its k-mesh is 2×2 shifted for structures and 3×3 for energies, which are extrapolated from a Gaussian smearing of 0.2 eV. Each energy had a search for lower electronic states. rev-vdW-DF2's also tested for a magnet, and the other methods have spin only where it found one. Wavenumbers are with the slab held still, so by the reduced mass the stretch of a bond to one of its atoms is too low, by up to about half where that atom is much the lighter. Reactants and products are each at their lowest found, and apart, from runs that aren't among those timed here. For a metal complex that any cycle doses, a whole silane, H2, O2, O3 and N2O, that is only among the forms in which it lands from the gas. Atoms count as bonded within 1.22 times the sum of their covalent radii plus 0.1 Å, and hollows of different stacking aren't told apart.", "search": "The learned potential PET-MAD began 36 scans and 80 guesses with the bonds half made, and refined the lowest, which it also tried at 24 other places. Another learned potential climbed from 32 copies of the lowest tops. DFT tried 2 of the lowest paths, and a lower one may exist. Moves between sites and conformers are taken to be faster than the step. One calculator jumped between all these structures, which is the likely cause of any warning on its trajectory's energy.", "known_errors": ["Against 15 barriers of small molecules on Ru, Rh, Ir and NiAl, derived from measurements (three are those of functionals that match molecular beams, one of them RPBE), the mean absolute error was 0.41 eV (46% of the mean size) in rev-vdW-DF2, 0.50 (55%) in r²SCAN+rVV10, 0.35 (39%) in optB88-vdW and 0.16 (18%) in RPBE. On average rev-vdW-DF2 put the 7 from the gas 0.56 eV (77%) too low, the 5 splittings on the surface 0.29 eV (31%) too low and the 3 recombinations 0.28 eV (22%) too high. In rev-vdW-DF2, 29 differences between them of over 0.2 eV (0.87 on average) were 58% off, and 86% had the right sign. So rev-vdW-DF2 missed our pass mark (0.2 eV and 25%, with differences under 50% off and 85% right in sign). RPBE met it. Trends between faces are barely tested. No measured case had a halogen, a precursor or a large ligand, or was on Mo or a silicide.", "A random 162 steps were searched again on PET-MAD alone, about three times as hard and from another seed. In rev-vdW-DF2 its top was over 0.1 eV lower (about 14% of a typical barrier) in 24, and that much higher in 11. Only 10 of the lower ones were converged saddles that lead to the products, and those were at most 0.5 eV lower.", "As a test of the program alone, VASP made r²SCAN+rVV10 single points on the same structures for 1099 steps of smaller fragments without spin. Its barriers differed from our DFT code's by a mean 0.004 eV (0.6% of their mean size), and by at most 0.03."], "outcome": "The top is a saddle that was converged on DFT's forces, with a negative curvature along its mode. DFT relaxations from its two sides gave the structures before and after it. Those could stop at 0.05 eV/Å, so either may be a shelf and no true minimum.", "top_above_the_reactants_eV": {"rev-vdW-DF2": 2.14, "r²SCAN+rVV10": 2.38, "optB88-vdW": 1.94, "RPBE": 1.64, "range": "0.74 eV, 37% of their mean size (0.44 eV without RPBE)"}, "rates": {"about": "By transition-state theory, at kT/h over the highest in free energy of the top and the two sides, with no tunnelling, diffusion or count of equivalent paths. Where two fragments meet, a constant is per site, and is to be multiplied by both coverages. The adsorbate's atoms vibrate harmonically on a rigid slab, with imaginary modes and those under 50 cm⁻¹ raised to that, which understates the entropy of what is loosely bound.", "°C": [200, 300, 400], "forward": {"rev-vdW-DF2_zero_point_change_to_the_top_eV": -0.07, "rev-vdW-DF2_prefactor_over_the_top_at_300_°C_per_s": "1.2e+14", "log10_rate_constant_per_s": {"rev-vdW-DF2": [-8.0, -4.1, -1.3], "r²SCAN+rVV10": [-10.6, -6.2, -3.1], "optB88-vdW": [-6.0, -2.4, 0.1], "RPBE": [-2.8, 0.3, 2.4], "range": [7.8, 6.5, 5.5], "range_without_RPBE": [4.6, 3.8, 3.2]}}, "backward": {"rev-vdW-DF2_zero_point_change_to_the_top_eV": -0.08, "rev-vdW-DF2_prefactor_over_the_top_at_300_°C_per_s": "1.0e+13", "log10_rate_constant_per_s": {"rev-vdW-DF2": [0.8, 2.9, 4.5], "r²SCAN+rVV10": [-0.5, 1.9, 3.6], "optB88-vdW": [1.5, 3.6, 5.0], "RPBE": [2.5, 4.4, 5.7], "range": [3.0, 2.5, 2.1], "range_without_RPBE": [2.0, 1.7, 1.4]}}}, "in_rev-vdW-DF2": {"apart": {"Si3H8*": "Si to 1 Si and 1 Ti (×2); H to 1 Ti; H to 1 Si and 1 Ti", "Cl*": "Cl to 1 Si and 1 Ti", "HCl*": "no bond to the slab", "SiH3SiH2SiH2*": "Si to 1 Si and 1 Ti; H to 1 Ti (×2); Si to 1 Ti"}, "along_the_path": {"before": {"eV_against_the_top_on_the_structures_mesh": -1.55, "parting_Si8–H9_Å": 1.5, "forming_H9–Cl12_Å": 3.43, "bonded": "Cl to 1 Si and 1 Ti"}, "top": {"eV_against_the_top_on_the_structures_mesh": 0.0, "parting_Si8–H9_Å": 1.89, "forming_H9–Cl12_Å": 1.51, "bonded": "Si to 1 Si; Cl to 1 Ti"}, "after": {"eV_against_the_top_on_the_structures_mesh": -0.38, "parting_Si8–H9_Å": 3.9, "forming_H9–Cl12_Å": 1.29, "bonded": "Si to 1 Si"}}, "at_the_top": {"bonds_to_the_slab_Å": {"Si8–Si(s)": [2.55], "Cl12–Ti(s)": [2.54]}, "own_bonds_Å": {"Si1–H2": 1.49, "Si1–H3": 1.49, "Si1–H4": 1.5, "Si1–Si5": 2.35, "Si5–H6": 1.5, "Si5–H7": 1.5, "Si5–Si8": 2.36, "Si8–H9": 1.89, "Si8–H10": 1.5, "Si8–H11": 1.5, "H9–Cl12": 1.51}, "bader_charge_e": -0.31, "bader_charges_e": {"Si1": 1.99, "Si5": 1.25, "Si8": 1.24, "Cl12": -0.44}, "work_function_eV": {"clean": 4.95, "with_it": 4.78}, "d_band_centre_of_the_bonded_atoms_when_clean_eV": 1.01, "largest_move_of_a_slab_atom_Å": 0.26, "wavenumbers_cm-1": "413i 36 37 56 77 87 98 118 119 162 228 252 318 365 414 439 478 486 541 595 627 658 706 837 862 882 907 914 953 2058 2070 2095 2126 2139 2152 2159", "structure_Å": "Si1 0.00 0.00 3.67; H2 -0.70 1.29 3.97; H3 0.82 0.15 2.44; H4 0.90 -0.34 4.82; Si5 -1.55 -1.75 3.41; H6 -2.19 -2.09 4.72; H7 -2.65 -1.35 2.46; Si8 -0.51 -3.69 2.54; H9 -2.15 -4.39 1.94; H10 0.93 -3.36 2.23; H11 -0.45 -4.81 3.54; Cl12 -3.50 -4.92 1.53; Si(s) -0.79 -4.19 0.06; Ti(s) -3.25 -4.32 -0.92"}}, "run_times": ["a search for a fragment's poses with the learned potential PET-MAD (101 atoms): 1,217 s on 16 vCPUs (Intel Xeon).", "a search for a step's saddles with the learned potential PET-MAD (102 atoms): 3,894 s on 16 vCPUs (AMD EPYC).", "rev-vdW-DF2 search for a saddle and its ends in our DFT code, with the learned potential PET-MAD choosing the steps, 2 runs (102 atoms): 764 to 1,197 s each on 16 vCPUs (AMD EPYC, Intel Xeon).", "rev-vdW-DF2 relaxation of a slab in our DFT code (90 atoms): 52 s on 16 vCPUs (Intel Xeon).", "rev-vdW-DF2 single point on a slab in our DFT code, with a search for lower electronic states, 3 runs (90 to 102 atoms): 22 to 600 s each on 16 vCPUs (AMD EPYC, Intel Xeon).", "r²SCAN+rVV10 single point on a slab in our DFT code, with a search for lower electronic states, 2 runs (90 to 102 atoms): 124 to 161 s each on 16 vCPUs (AMD EPYC).", "optB88-vdW single point on a slab in our DFT code, with a search for lower electronic states, 2 runs (90 to 102 atoms): 62 to 68 s each on 16 vCPUs (AMD EPYC, Intel Xeon).", "RPBE single point on a slab in our DFT code, with a search for lower electronic states, 2 runs (90 to 102 atoms): 38 to 40 s each on 16 vCPUs (AMD EPYC).", "searches for saddles and their ends with a learned potential, and not DFT (102 atoms): 24 s on one shared H100.", "rev-vdW-DF2 force constants of an adsorbate by finite differences in our DFT code, 2 runs (102 atoms): 511 to 687 s each on 16 vCPUs (AMD EPYC)."]}